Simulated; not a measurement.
{"formula": "Mn2AlO6", "space_group": "P-31m", "property": "magnetic moments under pressure", "method": {"name": "r²SCAN+U (U = 1.7 eV on Mn), from cells of slightly less and more volume with the shape and atoms relaxed, at 0 K", "program": "dft", "known_error": "In our tests of r²SCAN on three strongly magnetic metals, the net moment's fall with pressure was within 12% of the measured one in two of them, but three times too small in YFe₂, and in 29 crystals whose d ln m/d ln V was 1 or more, another meta-GGA found no magnetic order in half, and typically differed by a factor of two in the rest."}, "notes": ["The remaining notes are on the crystal's structure and ground state.", "r²SCAN+U can choose the wrong magnetic order, or give one to a crystal that really has none."], "caution": "Some of these results are doubtful; see the notes after them.", "structure": {"cell": {"a": 4.767, "c": 4.139}, "sites": [["Mn", "2c", "1/3", "2/3", 0], ["Al", "1b", 0, 0, 0.5], ["O", "6k", 0.3383, 0, 0.2451]], "relaxed_in": "r²SCAN+U (U = 1.7 eV on Mn)", "starting_structure": "a calculated one from the Alexandria database"}, "values": {"log_moment_slope_with_log_volume": 0.78, "hydrostatic_bulk_modulus_GPa": 217}, "ground_state": {"method": "r²SCAN+U", "program": "dft", "energy_above_hull_meV_per_atom": 111, "magnetic_order": "ferromagnetic"}, "notes_on_the_results": {"notes": ["With 2% less and more volume (steps of 0.02 in ln V), and the shape and atoms relaxed, in the same magnetic order, the pressure changes by +4.53 and −4.15 GPa, which is a bulk modulus of 217 GPa. Each 1% of volume changes a by 0.28% and c by 0.44%.", "The integral of the spin density's size, which is 0.76 μB per atom, changes by −1.56% when squeezed and by +1.57% when stretched, so d ln m/d ln V is 0.78. The net moment doesn't change.", "Its elastic constants didn't settle whether the structure is mechanically stable, and these results are for it with its symmetry kept.", "The remaining notes are on the crystal's structure and ground state.", "The Mn ions lie on a symmetry axis and, by a rough count from the net moment, may have their d level partly filled. Uniform strains that split it led to no clearly lower state, but no run started from a Jahn–Teller distortion that alternates from ion to ion. So r²SCAN+U could have missed a gap that needs such a distortion, or an order of the orbitals or charges.", "The crystal comes out as a metal with its U, which suits insulators: a U favours moments, and an order of charges or orbitals that would open a gap can be missed."]}, "run_times": {"this_property": ["r²SCAN+U relaxation in a fixed cell, 5 runs (9 atoms, 1,200 k-points, spin-polarised): from 10 s (2 steps) to 23 s (3 steps) on 16 vCPUs, summing to 81 s."]}}